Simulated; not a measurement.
{"formula": "BN", "space_group": "Fmm2", "property": "orbital make-up of the electronic states", "method": {"name": "r²SCAN+rVV10, with Löwdin's projections of the states", "program": "our DFT code", "known_error": "In our tests on 61 crystals, our DFT code and VASP agreed within 0.05 eV on a centre and 1 point on a share nine times in ten, but another choice of orbitals often changes a share by 10 to 60% of itself, and typically moves a centre by 0.1 eV, or by 0.3 for an early metal's d and 0.7 for a metal's p."}, "notes": ["Our DFT code projects the states on free atoms' orbitals, made orthogonal by Löwdin's method, and our own script averages over energy, so counts and shares are approximate.", "A shell's centre is the mean energy of the middle 80% of its filled states, over all its element's atoms, and its marks are the means around their 10% and 90% points. Its count includes its share of the bonds, so a formally empty shell has one too.", "What a shell has below the lowest energy that is counted, as in the 2s bands of N, O and F, is left out, so its count can be short.", "Energies are from the valence-band top, and states are counted down to −12 eV. A shell may have gaps between its marks, so its centre is a mean and needn't be a level. Weight in a distant band can pull a mark far out, and the centre too.", "The shares of the highest filled and the lowest empty state are means over any states that are degenerate with them. Those within 0.3 eV can differ, since a flatter band nearby can outweigh that state.", "The rest of the states lies in shells that aren't named, such as most elements' outer s, or in no orbital, as between the atoms.", "The remaining notes are on the crystal's structure and ground state.", "The gap in r²SCAN+rVV10 is typically 20 to 30% too narrow, by our tests."], "values": {"filled_shells": {"B 2p": {"electrons_per_atom": 1.3, "centre_eV": -4.5, "lower_mark_eV": -7.9, "upper_mark_eV": -1.9}, "N 2p": {"electrons_per_atom": 4.2, "centre_eV": -4.46, "lower_mark_eV": -8.5, "upper_mark_eV": -1.2}}, "shares_within_0.3_eV_of_the_valence_band_top_percent": {"N 2p": 96, "B 2p": 3, "the rest": 1}, "shares_within_0.3_eV_of_the_conduction_band_bottom_percent": {"B 2p": 80, "N 2p": 13, "the rest": 8}, "shares_of_the_highest_filled_state_percent": {"N 2p": 99, "the rest": 1}, "shares_of_the_lowest_empty_state_percent": {"B 2p": 80, "N 2p": 13, "the rest": 8}}, "structure": {"cell": {"a": 2.502, "b": 6.586, "c": 4.327}, "sites": [["B", "4a", 0, 0, 0], ["N", "4a", 0, 0, 0.3335]], "relaxed_in": "r²SCAN+rVV10", "starting_structure": "a calculated one from the Materials Project"}, "ground_state": {"method": "r²SCAN+rVV10", "program": "our DFT code", "energy_above_hull_meV_per_atom": 0, "magnetic_order": "none"}, "run_times": {"this_property": ["Our DFT code, r²SCAN+rVV10 single point with density of states (2 atoms, 12×12×12 k-mesh, 27×27×27 k-mesh for the density of states): 14 s on 4 vCPUs (AMD EPYC)."]}}